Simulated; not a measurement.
{"formula": "Y2O3", "space_group": "P-3m1", "property": "phonon-limited carrier mobility", "of": {"carriers": "electrons"}, "method": {"name": "Iterated Boltzmann equation with all phonons and electron–phonon matrix elements in PBEsol at the structure given, dipoles and quadrupoles included, on bands that our own script fitted to HSE06's, without spin–orbit coupling", "program": "ABINIT 10.8.3, and our DFT code for HSE06's bands", "known_error": "It leaves out defects, dopants, polarons and two-phonon scattering, and in our tests ten mobilities of crystals without oxygen came out 0.7 to 3.2 times those measured, and those of KTaO₃'s and anatase's electrons, which lie in bands of d states, five and eight times."}, "notes": ["The conductivity mass is the harmonic mean over three axes.", "Values without an axis are means over directions.", "The acoustic phonons' share is that of the resistivity's mean over directions, on the coarser mesh of wavevectors.", "The remaining notes are on the crystal's structure and ground state.", "The gap in r²SCAN is typically 20 to 30% too narrow, by our tests."], "caution": "Some of these results are doubtful; see the notes after them.", "values": {"drift_mobility_300K_cm2_per_V_s": 35, "drift_mobility_by_axis_300K_cm2_per_V_s": {"a": 38, "c": 29}, "weighted_mobility_300K_cm2_per_V_s": 50, "diffusion_coefficient_300K_cm2_per_s": 0.9, "momentum_relaxation_time_300K_fs": 16, "acoustic_branches_share_of_resistance_to_nearest_5_percent": 0, "conductivity_mass_300K_in_electron_masses": 0.82, "conductivity_mass_by_axis_300K_in_electron_masses": {"a": 0.75, "c": 1.0}, "density_of_states_mass_of_all_valleys_300K_in_electron_masses": 1.3, "effective_density_of_states_300K_1e19_per_cm3": 3.6, "modelled_seebeck_coefficient_at_1e18_per_cm3_300K_microvolt_per_K": -470, "modelled_highest_power_factor_300K_microwatt_per_cm_K2": 4.8, "electronic_permittivity": 3.9, "static_permittivity": 20.7, "highest_phonon_energy_meV": 81}, "structure": {"cell": {"a": 3.655, "c": 5.847}, "sites": [["Y", "2d", "1/3", "2/3", 0.2492], ["O", "1a", 0, 0, 0], ["O", "2d", "1/3", "2/3", 0.6467]], "relaxed_in": "r²SCAN", "starting_structure": "a calculated one from the Open Quantum Materials Database"}, "ground_state": {"method": "r²SCAN", "program": "our DFT code", "energy_above_hull_meV_per_atom": 55, "magnetic_order": "none"}, "notes_on_the_results": {"notes": ["The electrons lie in two valleys at K. The band's next minimum is 0.28 eV further from the gap, in three valleys at M.", "The permittivities are PBEsol's, with its gap widened by 1.65 eV, as much as HSE06 widens it between PBEsol's edges. 1/ε∞ − 1/ε₀, together with the polar phonons' energy, sets how strongly those of long wavelength scatter. At shorter wavelengths the scattering keeps more of PBEsol's own screening.", "The Seebeck coefficient and the power factor are from a model with these carriers alone, in which the conductivity is a power of the energy, fitted to the Boltzmann equation's solution. The power factor is the highest within the doping that the model covers, at about 3 × 10¹⁹ per cm³. The model leaves out scattering by dopants, screening by their carriers, and phonon drag. In our tests on 19 samples of seven crystals, within the doping that it covers, it gave 0.3 to 1.4 times the measured Seebeck coefficients, and typically 0.8 times. It gave 1.2 to 6 times four measured power factors. Whether a crystal with so wide a gap can be doped that far isn't calculated. With a third as many wavevectors the power factor is 17% higher.", "With PBEsol's own bands (conductivity mass 0.84 mₑ) and electronic permittivity (4.5), the mobility would be about the same. With a third as many wavevectors for the carriers, the mobility is 13% higher, so a finer mesh would probably lower it further. That is for the mean. The coarser mesh gives 42 in the basal plane and 33 along c.", "So large a static permittivity rests on soft harmonic phonons, in a functional that didn't relax the structure, and may be far off. Seven such crystals got 0.5 to 4.7 times their measured values, and typically 1.2 times.", "The remaining notes are on the crystal's structure and ground state.", "The crystal lies 55 meV per atom above another structure of this formula, a measured one (COD 1513300) in space group Ia-3."]}, "run_times": {"this_property": ["ABINIT, PBEsol search for band valleys with its ground state (5 atoms): 2.9 min on 32 vCPUs (AMD EPYC).", "ABINIT, PBEsol DFPT electron–phonon coupling with its ground state and iterative Boltzmann mobilities (5 atoms, 75-point q-mesh, k-meshes up to 42×42×20 near the band edge): 31 min on 60 vCPUs (Intel Xeon)."]}}